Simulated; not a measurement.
{"formula": "BaPt2InGa", "space_group": "P4/nmm", "property": "orbital make-up of the electronic states", "method": {"name": "r²SCAN, with Löwdin's projections of the states", "program": "our DFT code", "known_error": "In our tests on 61 crystals, our DFT code and VASP agreed within 0.05 eV on a centre and 1 point on a share nine times in ten, but another choice of orbitals often changes a share by 10 to 60% of itself, and typically moves a centre by 0.1 eV, or by 0.3 for an early metal's d and 0.7 for a metal's p."}, "notes": ["Our DFT code projects the states on free atoms' orbitals, made orthogonal by Löwdin's method, and our own script averages over energy, so counts and shares are approximate.", "A shell's centre is the mean energy of the middle 80% of its filled states, over all its element's atoms, and its marks are the means around their 10% and 90% points. Its count includes its share of the bonds, so a formally empty shell has one too.", "Energies are from the Fermi level, and states are counted down to −12 eV, or −17 for Ba 5p, In 5s, In 5p, Ga 4s and Ga 4p. A shell may have gaps between its marks, so its centre is a mean and needn't be a level. Weight in a distant band can pull a mark far out, and the centre too.", "Densities of states are of both spins, and are converged to about 5%, except beside narrow peaks and in dips. Those at the Fermi level are averaged over about 0.1 eV, so beside a steep edge they take in its tail.", "The rest of the states lies in shells that aren't named, such as most elements' outer s, or in no orbital, as between the atoms. Most metals' empty p shells aren't projected on, so their neighbours' counts and shares take in part of that weight.", "The empty d shell of Ba is projected on for the shares, and not for the counts.", "The d shell of Ba is wide enough to take in part of the neighbours' states, so its weight at the Fermi level can be too high.", "These states are calculated without spin–orbit coupling, which would split Ba 5p, In 5p and Pt 5d."], "values": {"filled_shells": {"Ba 5p": {"electrons_per_atom": 5.9, "centre_eV": -13.35, "lower_mark_eV": -13.5, "upper_mark_eV": -12.2}, "Pt 5d": {"electrons_per_atom": 9.1, "centre_eV": -3.15, "lower_mark_eV": -4.5, "upper_mark_eV": -2.0}, "In 5s": {"electrons_per_atom": 1.3, "centre_eV": -5.55, "lower_mark_eV": -8.2, "upper_mark_eV": -1.2}, "In 5p": {"electrons_per_atom": 2.1, "centre_eV": -3.33, "lower_mark_eV": -8.0, "upper_mark_eV": -0.3}, "Ga 4s": {"electrons_per_atom": 1.4, "centre_eV": -6.66, "lower_mark_eV": -8.3, "upper_mark_eV": -1.4}, "Ga 4p": {"electrons_per_atom": 2.3, "centre_eV": -3.24, "lower_mark_eV": -6.9, "upper_mark_eV": -0.6}}, "states_at_the_fermi_level_per_eV_per_atom": 0.5, "mean_states_per_eV_per_atom_in_ranges_from_the_fermi_level": {"−1.5 to 0 eV": 0.38, "−0.3 to 0 eV": 0.51, "0 to 0.3 eV": 0.48, "0 to 1.5 eV": 0.48}, "shares_at_the_fermi_level_percent": {"In 5p": 26, "Pt 5d": 24, "Ba 5d": 17, "Ga 4p": 14, "Ga 4s": 4, "In 5s": 3, "the rest": 11}, "states_at_the_fermi_level_per_eV_per_atom_of_its_element": {"Ba 5d": 0.43, "Pt 5d": 0.3, "In 5s": 0.083, "In 5p": 0.66, "Ga 4s": 0.11, "Ga 4p": 0.34}}, "structure": {"origin_choice": 2, "cell": {"a": 4.595, "c": 10.652}, "sites": [["Ba", "2c", 0.25, 0.25, 0.2341], ["Pt", "2a", 0.75, 0.25, 0], ["Pt", "2c", 0.25, 0.25, 0.648], ["In", "2b", 0.75, 0.25, 0.5], ["Ga", "2c", 0.25, 0.25, 0.8906]], "relaxed_in": "r²SCAN", "starting_structure": "a calculated one from the Open Quantum Materials Database"}, "ground_state": {"method": "r²SCAN", "program": "our DFT code", "energy_above_hull_meV_per_atom": 2, "magnetic_order": "none"}, "notes_on_the_results": {"notes": ["Within 1.5 eV of the Fermi level the density of states, per eV and atom and averaged over about 0.1 eV, is highest (0.57) at +0.65 eV. Within 1.5 eV of the Fermi level it is lowest (0.23) at −1.10 eV."]}, "run_times": {"this_property": ["Our DFT code, r²SCAN single point with density of states, 2 runs (10 atoms, 256 k-points, 1,372-point k-mesh for the density of states): 19 to 25 s each on 16 vCPUs (AMD EPYC).", "Of these, the runs added for the analysis of the shells (methods run: r²SCAN) used 5.1 vCPU-minutes.", "Of these, the runs added for the analysis of the Fermi level (methods run: r²SCAN) used 6.7 vCPU-minutes.", "A calculation may also rest on runs that weren't added for it."]}}